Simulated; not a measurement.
{"formula": "Ba2SrMg2", "space_group": "Cmmm", "property": "orbital make-up of the electronic states", "method": {"name": "r²SCAN, with Löwdin's projections of the states", "program": "our DFT code", "known_error": "In our tests on 61 crystals, our DFT code and VASP agreed within 0.05 eV on a centre and 1 point on a share nine times in ten, but another choice of orbitals often changes a share by 10 to 60% of itself, and typically moves a centre by 0.1 eV, or by 0.3 for an early metal's d and 0.7 for a metal's p."}, "notes": ["Our DFT code projects the states on free atoms' orbitals, made orthogonal by Löwdin's method, and our own script averages over energy, so counts and shares are approximate.", "A shell's centre is the mean energy of the middle 80% of its filled states, over all its element's atoms, and its marks are the means around their 10% and 90% points. Its count includes its share of the bonds, so a formally empty shell has one too.", "Energies are from the Fermi level, and states are counted down to −17 eV. A shell may have gaps between its marks, so its centre is a mean and needn't be a level. Weight in a distant band can pull a mark far out, and the centre too.", "Densities of states are of both spins, and are converged to about 5%, except beside narrow peaks and in dips. Those at the Fermi level are averaged over about 0.1 eV, so beside a steep edge they take in its tail.", "The rest of the states lies in shells that aren't named, such as most elements' outer s, or in no orbital, as between the atoms. Most metals' empty p shells aren't projected on, so their neighbours' counts and shares take in part of that weight.", "The empty d shells of Ba and Sr are projected on for the shares, and not for the counts.", "The d shells of Ba and Sr are wide enough to take in part of the neighbours' states, so their weight at the Fermi level can be too high.", "These states are calculated without spin–orbit coupling, which would split Ba 5p."], "structure": {"cell": {"a": 4.367, "b": 24.769, "c": 4.17}, "sites": [["Ba", "4i", 0, 0.1711, 0], ["Sr", "2a", 0, 0, 0], ["Mg", "4j", 0, 0.4195, 0.5]], "relaxed_in": "r²SCAN", "starting_structure": "a calculated one from the Alexandria database"}, "values": {"filled_shells": {"Ba 5p": {"electrons_per_atom": 6.0, "centre_eV": -14.59, "lower_mark_eV": -14.8, "upper_mark_eV": -14.4}}, "states_at_the_fermi_level_per_eV_per_atom": 0.9, "mean_states_per_eV_per_atom_in_ranges_from_the_fermi_level": {"−1.5 to 0 eV": 0.76, "−0.3 to 0 eV": 1.12, "0 to 0.3 eV": 0.9, "0 to 1.5 eV": 0.97}, "shares_at_the_fermi_level_percent": {"Ba 5d": 49, "Sr 4d": 22, "the rest": 29}, "states_at_the_fermi_level_per_eV_per_atom_of_its_element": {"Ba 5d": 1.11, "Sr 4d": 1.0}}, "ground_state": {"method": "r²SCAN", "program": "our DFT code", "energy_above_hull_meV_per_atom": 59, "magnetic_order": "none"}, "notes_on_the_results": {"notes": ["Within 1.5 eV of the Fermi level the density of states, per eV and atom and averaged over about 0.1 eV, is highest (1.28) at the upper end of that range. Within 1.5 eV of the Fermi level it is lowest (0.31) at −1.30 eV."]}, "run_times": {"this_property": ["Our DFT code, r²SCAN single point with density of states, 2 runs (5 atoms, 576 k-points, 3,600-point k-mesh for the density of states): 31 to 32 s each on 16 vCPUs (AMD EPYC).", "Of these, the runs added for the analysis of the shells (methods run: r²SCAN) used 8.5 vCPU-minutes.", "Of these, the runs added for the analysis of the Fermi level (methods run: r²SCAN) used 8.3 vCPU-minutes.", "A calculation may also rest on runs that weren't added for it."]}}